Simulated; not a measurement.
{"formula": "CaPtAu3", "space_group": "Cmcm", "property": "relaxed structure and formation energy", "method": {"name": "r²SCAN", "program": "dft", "known_error": "On alloys and other crystals with few anions or none in our tests, it missed measured formation enthalpies by 0.05 eV per atom and volumes by 1.5% on average. Its competing phases and elements may have used any of our builds. Put on one zero, their energies agreed within 0.13 meV per atom in nine of ten, but about one magnetic run in fifty ended in another state."}, "notes": ["A learned potential took the relaxation's first steps, and DFT finished it. No distortion of lower symmetry was looked for, except any that an order of spins or orbitals brings, so the crystal may be unstable against one.", "The values with spin–orbit coupling rest on a further run, with no atom moved. All the others leave it out.", "The hull is built from a list of measured and predicted phases of these elements, in the same method. Most of those were relaxed by a learned potential and then loosely by DFT, which in a few left the potential's cell as it was.", "In our tests the cohesive energies of 22 transition metals missed by 0.4 eV per atom on average, and a compound carries its elements' errors in proportion.", "The states at the Fermi level are averaged over about 0.1 eV.", "A label such as Au1 counts that element's sites, in the structure's order.", "The formation energy is relative to fcc Ca, fcc Pt and fcc Au.", "Our list of phases has no other structure of this formula, so none was compared."], "values": {"formation_energy_eV_per_atom": -0.522, "energy_above_hull_meV_per_atom": 57, "cohesive_energy_eV_per_atom": 4.13, "band_gap_eV": 0.0, "states_at_fermi_level_per_eV_per_atom": 0.35, "unenhanced_sommerfeld_coefficient_mJ_per_K2_per_mol_of_atoms": 0.83, "density_g_per_cm3": 13.59, "volume_Å3_per_atom": 20.19, "magnetic_order": "none", "formation_energy_with_spin_orbit_eV_per_atom": -0.518, "band_gap_with_spin_orbit_eV": 0.0, "states_at_fermi_level_with_spin_orbit_per_eV_per_atom": 0.34, "dimensions_of_bonding": 3, "is_polar": false, "nearest_neighbours_Å": {"Au–Au": 2.71, "Pt–Pt": 2.73, "Ca–Au": 3.01}, "neighbours": {"Ca": "10 Au at 3.01 to 3.82 Å, 4 Pt at 3.31 Å and 2 Ca at 3.66 Å", "Pt": "2 Pt at 2.73 Å, 6 Au (4 at 2.75 and 2 at 2.78 Å) and 4 Ca at 3.31 Å [icosahedron]", "Au1": "6 Au (2 at 2.72 and 4 at 3.10 Å), 2 Pt at 2.78 Å and 2 Ca at 3.01 Å", "Au2": "5 Au at 2.71 to 3.10 Å, 2 Pt at 2.75 Å and 4 Ca (2 at 3.13, 1 at 3.44 and 1 at 3.82 Å)"}, "lowest_mixture_of_other_formulas": [{"formula": "CaAu6", "space_group": "C2/c", "share_of_atoms": 0.7, "formation_energy_eV_per_atom": -0.388, "structure_is_from": "OQMD"}, {"formula": "CaPt2", "space_group": "Fd-3m", "share_of_atoms": 0.3, "formation_energy_eV_per_atom": -1.024, "structure_is_from": "the Materials Project"}], "energy_above_that_mixture_meV_per_atom": 57}, "structure": {"cell": {"a": 5.518, "b": 13.428, "c": 5.45}, "sites": [["Ca", "4c", 0, 0.4088, 0.25], ["Pt", "4a", 0, 0, 0], ["Au", "4c", 0, 0.8193, 0.25], ["Au", "8g", 0.2458, 0.6441, 0.25]], "relaxed_in": "r²SCAN", "before_relaxation": {"source": "a calculated one from the Alexandria database", "space_group": "Cmcm", "cell": {"a": 5.568, "b": 13.591, "c": 5.481}, "sites": [["Ca", "4c", 0, 0.4099, 0.25], ["Pt", "4a", 0, 0, 0], ["Au", "4c", 0, 0.8199, 0.25], ["Au", "8g", 0.2461, 0.6446, 0.25]]}}, "notes_on_the_results": {"notes": ["No lower state came from starting with parallel or opposed spins."]}, "run_times": {"relaxation_and_ground_state": ["The learned potential PET-MAD, first guess at the structure, which DFT may not use (10 atoms): 11 s on 4 vCPUs (AMD EPYC).", "r²SCAN single point, 8 runs (10 atoms): from 10 s (192 k-points, light settings) to 38 s (480 k-points) on 4 vCPUs (AMD EPYC), summing to 2.6 min.", "r²SCAN single point, 5 runs (spin-polarised, light settings): from 9 s (10 atoms, 160 k-points) to 28 s (20 atoms, 96 k-points) on 16 vCPUs (AMD EPYC), summing to 97 s.", "r²SCAN relaxation, 2 runs (10 atoms, 5 steps): 10 s (200 k-points) and 16 s (480 k-points) on 16 vCPUs (AMD EPYC).", "r²SCAN single point with band energies (10 atoms, 200 k-points, bands at 200 k-points): 11 s on 16 vCPUs (AMD EPYC).", "r²SCAN single point with density of states (10 atoms, 162 k-points, 1,296-point k-mesh for the density of states): 11 s on 16 vCPUs (AMD EPYC).", "r²SCAN+SOC single point with density of states (10 atoms, 162 k-points, 1,296-point k-mesh for the density of states): 53 s on 16 vCPUs (AMD EPYC).", "Together these used 64 vCPU-minutes."]}}